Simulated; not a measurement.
{"formula": "Li2CdSiS4", "space_group": "Pmn2_1", "property": "point defect", "of": {"defect": "Cd on Li's site"}, "method": {"name": "HSE06 supercell at one k-point, with the atoms held where r²SCAN left them after a search in PBEsol, and corrected for its size", "program": "VASP 6.6.1, with our DFT code for the band gap and the permittivities, and pydefect 0.10.1 for the correction"}, "notes": ["Charges from +1 to −1 were calculated, in a supercell of 64 atoms whose images lie 12.0 Å apart. There, at one mean-value k-point, away from Γ, VASP relaxed twelve defect structures with PBEsol, and then, with r²SCAN, the best at each charge that the defect held. A relaxation stops, often at its first step in the second functional, once it is predicted to gain under 4 meV more in the first or 8 meV in the second, and that gain is counted. One that runs out of steps may have up to 50 meV left. The size correction (after Kumagai and Oba) uses a static permittivity of 6.3 to 8.1 by axis.", "Only the nearest neighbours are listed, so longer bonds may be left out.", "The remaining notes are on the crystal's structure and ground state.", "The gap in r²SCAN is typically 20 to 30% too narrow, by our tests."], "caution": "Some of these results are doubtful; see the notes after them.", "values": {"host_band_gap_eV": 3.87, "stable_charges": null, "transition_levels": [{"charges": "+1/-1", "above_valence_band_eV": null, "below_conduction_band_eV": null}]}, "structure": {"cell": {"a": 7.662, "b": 6.801, "c": 6.342}, "sites": [["Li", "4b", 0.2457, 0.1702, 0], ["Cd", "2a", 0, 0.3554, 0.4998], ["Si", "2a", 0, 0.6756, 1.0006], ["S", "2a", 0, 0.3761, 0.903], ["S", "2a", 0, 0.6947, 0.3361], ["S", "4b", 0.223, 0.8282, 0.8825]], "relaxed_in": "r²SCAN", "starting_structure": "a calculated one from the Open Quantum Materials Database"}, "ground_state": {"method": "r²SCAN", "program": "our DFT code", "energy_above_hull_meV_per_atom": 0, "magnetic_order": "none"}, "notes_on_the_results": {"notes": ["VASP then ran HSE06 on three of the defect's structures and on the perfect cell, with the atoms held. Those are the states that were stable in r²SCAN or might become so, and the hybrid hasn't tested any other charge. The valence-band top is the perfect cell's highest level, moved by r²SCAN's step from its k-point to the true top, and the gap of 3.9 eV is HSE06's by our DFT code.", "As the Fermi level rises through the gap, the defect's charge seems to go from +1 to −1. (+1/−1) isn't settled: at a charge of 0, the study in r²SCAN, with self-interaction taken out, traps its electron, and the hybrid binds it less than that study does, and by under 0.6 eV if at all, on a structure from that study. Whatever that state's energy, the charges +1 and −1 cross 3.72 eV above the valence-band top and 0.14 eV below the conduction-band bottom, so the donor level is at least that deep. The charge of −1 may not be stable at all, since the state at a charge of 0 may lie lower.", "Counting from the valence-band top, the study from r²SCAN's energies, in the same gap, has (+1/0) at 3.51 eV; (0/−1) unsettled at 3.80 eV. That study's energy at a charge of 0 isn't plain r²SCAN's, whose self-interaction tends to spread a carrier. The trapped electron's energy is taken from its orbital, as calculated in the same structure without that carrier. Not all of that study's levels are settled.", "At a charge of +1, it has 4 S at 2.54 Å, where Li had 4 S at 2.39 to 2.45 Å. At a charge of −1, it has 3 S at 2.65 to 2.75 Å, 1 Cd at 2.75 Å and 1 Li at 2.84 Å, where Li had 4 S at 2.39 to 2.45 Å (of which 1 S is now 3.38 Å away), and lies 1.2 Å off the site.", "With self-interaction taken out, the study in r²SCAN traps an electron 0.35 eV from the conduction-band bottom, at a charge of 0. Methods can differ by half an eV or more on such a carrier, even on one structure.", "These further numbers aren't settled. A state at a charge of 0 isn't counted, since a carrier is bound less than in r²SCAN with its self-interaction taken out. If it is counted, then by HSE06's own states, at +1, 0 and −1, (+1/0) lies 0.02 eV inside the conduction band.", "HSE06 often makes so wide a gap too narrow, by a few tenths of an eV or, in the widest, by over 2 eV, so levels may lie further from one edge or both than is given, and one just inside the true gap may be missed."], "on_the_method": {"known_error": "This sort of defect wasn't checked systematically, but donors' levels deeper than 0.1 eV were 0.3 eV from measured ones on average, and anion vacancies' 0.5 eV."}}, "run_times": {"this_property": ["Our DFT code, r²SCAN single point (16 atoms, 36 k-points): 9 s on 4 vCPUs (AMD EPYC 9R45).", "Our DFT code, HSE06 single point with band energies (16 atoms, 3×3×3 k-mesh, bands at 2 k-points): 56 s on 16 vCPUs (AMD EPYC).", "Our DFT code, r²SCAN single point with band energies (16 atoms, 64 k-points, bands at 4 k-points): 23 s on 4 vCPUs (AMD EPYC).", "Our DFT code, r²SCAN DFPT Γ-point phonons, permittivity and Born charges with their ground state (16 atoms, 36 k-points, further k-points of its own for the field's response): 6 s on one H100 GPU.", "pydefect, finite-size charge corrections, 21 runs: 1 to 3 s each on 4 vCPUs (AMD EPYC), summing to 40 s.", "Its runs, timed or not, include those on the perfect crystal, and the semilocal search for the defect's structures."]}}